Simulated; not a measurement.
{"formula": "K2P2O5F2", "space_group": "C2/c", "property": "lattice thermal conductivity", "of": {"temperature_K": 600}, "method": {"name": "the phonons' Boltzmann equation with three-phonon, four-phonon and isotope scattering, and wave-like tunnelling between branches, on forces from r²SCAN", "program": "The DFT code, phono3py 4.13 and FourPhonon 1.3, with our own scripts for the force constants", "known_error": "In our tests near 300 K, some in PBEsol, crystals that were too anharmonic for this method or had imaginary modes came out at 0.3 to 4 times the measured value."}, "notes": ["An element's sites are numbered in the order in which the structure lists them.", "Wavevectors q are in the reciprocal axes of the conventional cell.", "The remaining notes are on the crystal's structure and ground state.", "The gap in r²SCAN is typically 20 to 30% too narrow, by our tests."], "caution": "Some of these results are doubtful; see the notes after them.", "values": {"conductivity_W_per_m_K": null}, "structure": {"cell": {"a": 12.594, "b": 7.552, "c": 7.229, "beta": 91.77}, "sites": [["K", "8f", 0.1406, 0.1357, 0.3666], ["P", "8f", 0.098, 0.3026, 0.8596], ["O", "4e", 0, 0.604, 0.25], ["O", "8f", 0.0609, 0.2005, 0.0205], ["O", "8f", 0.1707, 0.2164, 0.7291], ["F", "8f", 0.1527, 0.4782, 0.9315]], "relaxed_in": "r²SCAN", "starting_structure": "a measured one from the Crystallography Open Database"}, "ground_state": {"method": "r²SCAN", "program": "dft", "energy_above_hull_meV_per_atom": 0, "magnetic_order": "none"}, "notes_on_the_results": {"notes": ["The conductivity isn't settled, since the calculation gives its phonons a mean width of 32.5% of their frequencies, counting none as over 100%, which is too wide for the method, whose limit is 8%. That width may be the method's error, since the crystal has stiff bonds, with phonons up to 1328 cm⁻¹, and where such bonds swing, as in a molecular ion, this method can overstate four-phonon scattering. Without four-phonon scattering, whose calculated rates are unsure once they are so high, the mean width would be 6.4%. The fitted force constants give no imaginary phonon.", "The solution itself came to 0.81 W/(m K), as a mean over directions. That and the figures below may be far off, and count as no values. In our tests, crystals that were too anharmonic mostly came out at 0.4 to 0.9 times their measured conductivities, but CuI at 4 times. The force constants were fitted to the forces in 70 randomly displaced supercells, with Born charges found by perturbation theory with r²SCAN.", "By direction, the solution came to 0.82 W/(m K) along a, 0.67 along b and 0.96 along c, and its principal values are 0.67, 0.70 and 1.07. The lowest lies along b.", "The heat capacity is 2.33 MJ/(m³ K). In displacements as large as classical thermal motion's, the cubic forces are 21% of the harmonic ones. The strongest bonds set that figure, which says little of a loosely held atom. Over all the modes, most of which carry little heat, the phonons' widths are on average 32.5% of their frequencies, and would be 6.4% without four-phonon scattering. Four-phonon collisions make 60% of the scattering of those that carry the heat.", "Half of the heat is carried by phonons below 37 cm⁻¹, and nine tenths below 527, in a spectrum that reaches 1328 and whose widest gap runs from 552 to 721. Half is carried by free paths of over 1.2 nm, in modes that hold 0.95% of the heat capacity. Half is carried by phonons that are faster than 1.8 km/s, and half by those that live longer than 0.69 ps. These medians follow whichever modes still carry the heat, so more scattering can raise them.", "By frequency, in steps of 100 cm⁻¹ from zero, the shares of the heat are 68, 10, 0, 0, 1, 14, 0, 0, 1 and 2%, with 3% above 1000. By branch, counted from the lowest at each wavevector, the first 6 carry 19, 25, 16, 3, 1 and 1%, and the other 60 together 35%.", "These are the 8 modes with the largest shares of the heat on this mesh of 294 wavevectors, each with its number of equivalent wavevectors, its frequency, speed and lifetime, and their joint share: branch 2 at q = (0, 0, 1/7), ×2, 14 cm⁻¹, 2.8 km/s, 5.0 ps, 4.3%; branch 3 at q = (1/3, 0, 0), ×2, 37 cm⁻¹, 4.1 km/s, 1.3 ps, 3.4%; branch 3 at q = (0, 0, 1/7), ×2, 29 cm⁻¹, 4.0 km/s, 1.5 ps, 2.5%; branch 3 at q = (0, 1/7, 1/7), ×4, 35 cm⁻¹, 3.5 km/s, 1.0 ps, 2.4%; branch 3 at q = (0, 1/7, 0), ×2, 23 cm⁻¹, 3.5 km/s, 1.6 ps, 1.9%; branch 2 at q = (1/3, 0, −1/7), ×2, 27 cm⁻¹, 2.9 km/s, 1.9 ps, 1.9%; branch 1 at q = (0, 1/7, 1/7), ×4, 15 cm⁻¹, 2.0 km/s, 2.3 ps, 1.7%; branch 1 at q = (1/3, 1/7, 0), ×4, 15 cm⁻¹, 1.6 km/s, 2.8 ps, 1.6%. The modes nearest Γ also stand for the longer waves that the mesh misses, so their shares, and those of the lowest frequencies, depend on the mesh. The four-phonon rates are sampled at random, so the lifetime and share of a mode that is scattered mostly that way can be far off.", "It would be 42% higher without four-phonon scattering, the same with one isotope of each element, and the same by relaxation times, which treat every collision as resisting the flow. Tunnelling between modes gives 85% of it, or 0.69 W/(m K), which is left out of the shares of the heat above. Our own correction for the longest sound waves, which phono3py's mesh samples poorly, gives 2% of the conductivity. In grains of 100 nm, whose walls scatter every phonon, it is 0.81 W/(m K), or 100% as much. That includes 0.69 W/(m K) of tunnelling, which was calculated again with the walls' scattering added to the modes' widths. Of the heat in those grains, tunnelling aside, half is carried below 39 cm⁻¹ and nine tenths below 528, and the lowest three branches carry 59%. With tunnelling, the conductivity within such a grain is 0.82 W/(m K) along a, 0.67 along b and 0.96 along c. Tunnelling isn't calculated again for the mean values without four-phonon scattering and with one isotope of each element, but is held at 0.69 W/(m K).", "By the fitted force constants, the lowest optical mode at Γ is 40 cm⁻¹, with 32% of its kinetic energy on F, 27% on K, 22% on O and 19% on P; and the lowest mode of the waves that double the cell, at the zone-boundary point q = (1, 0, 0), is 27 cm⁻¹, moving the atoms mostly along c, with 33% of its kinetic energy on O (15% on O2 and 13% on O3), 31% on K, 24% on P and 12% on F. Under 40 cm⁻¹ the fit can be off by tens of cm⁻¹, and can hide a weak instability. A mode can be low because its atoms are heavy, so these shares needn't show which atom is held most loosely.", "At 600 K its phonons are strongly damped. Heat then also shifts their frequencies, which is left out, and can change the value by a third or more. The widths and the four-phonon share may be too high, and the conductivity too low, since the crystal has stiff bonds, with phonons up to 1328 cm⁻¹, and where such bonds swing, as in a molecular ion, this method can overstate four-phonon scattering.", "A separate calculation of its harmonic spectrum, by frozen waves, found no imaginary mode at its own wavevectors."]}, "run_times": {"this_property": ["Drawing of randomly displaced supercells: 2 s on 4 vCPUs (AMD EPYC).", "r²SCAN single point, 72 runs: from 7 s (88 atoms, 2 k-points) to 28 s (110 atoms, 2×2×2 k-mesh) on 16 vCPUs, summing to 16 min.", "r²SCAN single point, 2 runs (66 atoms, 2 k-points): 14 to 15 s each on 4 vCPUs (AMD EPYC).", "r²SCAN DFPT permittivity and Born charges with their ground state (22 atoms, 30 k-points, further k-points of its own for the field's response): 16 s on 16 vCPUs (AMD EPYC).", "phono3py and FourPhonon, phonon Boltzmann transport with three-phonon scattering and randomly sampled four-phonon processes, after a fit of force constants to given forces (22 atoms, 294 three-phonon q-points): 6.8 min on 16 vCPUs (AMD EPYC).", "Together these used 6.2 vCPU-hours."]}}